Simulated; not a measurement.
{"formula": "Cd4BeSe5", "space_group": "I-4", "property": "point defect", "of": {"defect": "Be vacancy"}, "method": {"name": "r²SCAN+rVV10 supercell at one k-point, searched from several starting structures in PBEsol, corrected for its size, and set against HSE06's band edges", "program": "VASP 6.6.1, with our DFT code for the band edges and the permittivity, and pydefect 0.10.1 for the correction", "known_error": "This sort of defect wasn't checked systematically, but donors' levels deeper than 0.1 eV were 0.4 eV from measured ones on average, and anion vacancies' 0.6 eV, and localised holes were up to 0.8 eV too deep; formation energies were 0.5 eV off for Schottky and Frenkel pairs, nearly all in halides, and a like calculation of neutral oxygen vacancies was 0.8 eV off."}, "notes": ["Charges from +4 to −2 were calculated, in a supercell of 50 atoms whose images lie 11.0 Å apart. There, at one mean-value k-point, away from Γ, VASP relaxed 33 defect structures with PBEsol, and then, with r²SCAN+rVV10, the best at each charge that the defect held. A relaxation stops, often at its first step in the second functional, once it is predicted to gain under 4 meV more in the first or 8 meV in the second, and that gain is counted. One that runs out of steps may have up to 50 meV left. The size correction (after Kumagai and Oba) uses a static permittivity of 9.7 to 9.8 by axis.", "The remaining notes are on the crystal's structure and ground state.", "The gap in r²SCAN+rVV10 is typically 20 to 30% too narrow, by our tests."], "caution": "Some of these results are doubtful; see the notes after them.", "values": {"host_band_gap_eV": 1.97, "stable_charges": [2, 0, -1, -2], "further_charges_may_be_stable": true, "transition_levels": [{"charges": "+2/0", "above_valence_band_eV": 0.29, "below_conduction_band_eV": 1.68}, {"charges": "0/-1", "above_valence_band_eV": null, "below_conduction_band_eV": null}, {"charges": "-1/-2", "above_valence_band_eV": 0.94, "below_conduction_band_eV": 1.03, "kind": "hole localised at the defect"}], "formation_energy_with_fermi_level_at_valence_band_top_eV": {"+2": 1.62, "0": 2.21, "-1": 2.54, "-2": 3.48}, "formation_energy_with_fermi_level_in_mid_gap_eV": 1.51, "growth_for_these_energies": {"favours_the_defect": "most", "chemical_potentials_from_elements_at_0_K_eV": {"Be": -1.89}, "in_equilibrium_with": ["the phases into which the crystal would decompose, in its place", "elemental Se", "solid BeSe from the Materials Project"]}, "opposite_growth": {"chemical_potentials_from_elements_at_0_K_eV": {"Be": -0.43}, "in_equilibrium_with": ["the phases into which the crystal would decompose, in its place", "elemental Cd", "solid BeSe from the Materials Project", "solid CdSe from the Materials Project"], "adds_to_formation_energy_eV": 1.45}, "unpaired_electrons": {"+2": 0, "0": 0, "-1": 1, "-2": 0}}, "structure": {"cell": {"a": 9.291, "c": 5.929}, "sites": [["Cd", "8g", 0.1036, 0.2903, 0.4995], ["Be", "2a", 0, 0, 0], ["Se", "2c", 0, 0.5, 0.25], ["Se", "8g", 0.085, 0.8198, 0.7844]], "relaxed_in": "r²SCAN+rVV10", "starting_structure": "a calculated one, made by putting other elements into a structure from the Materials Project or the Crystallography Open Database and relaxing it with the learned potential PET-OMat"}, "ground_state": {"method": "r²SCAN+rVV10", "program": "our DFT code", "energy_above_hull_meV_per_atom": 15, "magnetic_order": "none"}, "notes_on_the_results": {"notes": ["Aligned by the mean electrostatic potential, HSE06's valence-band top lies 0.28 eV below r²SCAN+rVV10's, and its conduction-band bottom 0.22 eV above r²SCAN+rVV10's, whose gap is 1.47 eV with the supercell's settings. Unless it is said below, a deep level stays put while those edges move, so its depth changes by that edge's shift.", "The level (+2/0) takes more than one electron at once, and there the charge +1 lies at most 0.29 eV higher (which is what a free hole adds to the charge of 0), so the size of any negative U isn't known. The level (0/−1) isn't settled, since if the localised hole comes out too deep, it comes out too near the valence band. The crossing (0/−2) doesn't depend on that, and lies 0.64 eV above the valence-band top. At the level (−1/−2) the hole is localised on a single Se (one with 3 Cd neighbours). Its energy is taken from the orbital that it empties, in the distorted cell with that orbital filled, since r²SCAN would spread it out, and moves with the valence-band top from r²SCAN to HSE06. In our tests holes that spread this far over their neighbours came out 0.2 to 0.3 eV too deep in a cell of the usual size.", "At a charge of −2, its 4 nearest Se (at first 2.25 Å away) move about 0.05 Å inwards. At a charge of 0, its 4 nearest Se (at first 2.25 Å away) move by up to 0.4 Å inwards, and two Se have formed a bond of 2.41 Å. At a charge of +2, one Se atom nearby moves 1.8 Å towards the site, and then has 2 Se at 2.38 Å. At a charge of −1 the defect has the localised hole. 53% of its orbital is on one Se, with 6% on another Se nearby. The first Se's 3 bonds to Cd, of 2.59 Å, lengthen by 0.06 Å. The Se moves 0.28 Å relative to those neighbours.", "These energies put the crystal 15 meV per atom above its competing phases of other formulas, which is within the functional's error, so it is taken as level with them, which narrows the chemical potentials' range or fixes them.", "The following capture's numbers are only for information, and aren't settled, since the carrier is loosely trapped, and in GaN such a one's emission came out 0.8 eV too low. At a charge of −1 the defect can capture an electron from the conduction-band bottom, which frees 1.03 eV. The atoms then move, by 5.0 amu^½ Å in mass-weighted distance, and give 0.31 eV to phonons, so the emission peaks at 0.72 eV. Of that relaxation, 0.09 eV is the correction for the cell's size, mostly for the ions' polarisation beyond it. The motion and its forces are only those within the cell. By the forces that set off that motion, the phonons' mean energy is 15 meV, and so the Huang–Rhys factor is 21. That makes the band 0.16 eV wide at half its height in the cold, and 0.30 eV at 300 K. The two states' parabolas cross 0.42 eV up, which is the classical barrier to capture without light. Any error in HSE06's gap passes into these energies.", "At a charge of 0 or above, the vacancy's holes can bond the anions around it in many ways. So further starting structures brought those anions together, or moved one towards the empty site. The most promising new structures, if any, were also relaxed in r²SCAN+rVV10, and count where it finds them clearly lower. A still lower one isn't ruled out. That near the valence-band top, and at so high a charge, (+2/0) may not lie in the gap at all, given the error of the correction for the cell's size.", "These numbers aren't settled, and are only for information. Counted from the valence-band top, the runs put the level (0/−1) at 0.34 eV.", "With the Fermi level less than 0.23 eV below the conduction-band bottom its energy is below zero, so it would form until it had pushed the Fermi level back.", "The charge −1 is stable by only 0.30 eV, which is within this method's error, so it may not be stable at all. Only the nearest neighbours are listed, so longer bonds may be left out."]}, "run_times": {"this_property": ["Our DFT code, r²SCAN single point, 2 runs (10 atoms): 8 s (32 k-points) and 23 s (160 k-points) on 4 vCPUs (AMD EPYC).", "Our DFT code, r²SCAN single point with band energies, 2 runs (10 atoms, 32 k-points): 9 s (bands at 3 k-points) and 19 s (bands at 42 k-points) on 4 vCPUs (AMD EPYC).", "Our DFT code, HSE06 single point (10 atoms, 45 k-points): 55 s on 16 vCPUs (AMD EPYC).", "Our DFT code, r²SCAN single point with band energies (10 atoms, 5×5×5 k-mesh, bands at 4 k-points): 18 s on 4 vCPUs (AMD EPYC).", "Our DFT code, r²SCAN DFPT Γ-point phonons, permittivity and Born charges with their ground state (10 atoms, 81 k-points, 192-point k-mesh for the density and further k-points of its own for the field's response): 1.8 min on 16 vCPUs (AMD EPYC).", "pydefect, finite-size charge corrections, 39 runs: 1 to 4 s each on 4 vCPUs (AMD EPYC), summing to 93 s.", "Its runs, timed or not, include those on the perfect crystal, and any on an element, but not those behind its hull of competing phases."]}}